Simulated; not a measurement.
{"formula": "Na3Pr2TmSe6", "space_group": "C2/m", "property": "refractive index and optical absorption", "method": {"name": "r²SCAN+rVV10 by independent particles, moved to HSE06's gap, without excitons, local fields, phonons or spin–orbit coupling", "program": "our DFT code", "known_error": "We have no test with 4f electrons held in the core, and in our tests on 54 other crystals with direct gaps over 1.2 eV, it missed the refractive index measured below the gap by 3% on average."}, "notes": ["The 4f electrons of Pr and Tm are held in the core, so every transition from or to them is missing, and the real crystal can absorb light below these onsets.", "The onsets share the error of HSE06's gap. In our tests on six semiconductors with 4f electrons in the core, HSE06's gap was narrower than the measured one, mostly an edge of absorption, by 0.35 eV on average and by up to 0.6.", "Coordinates of k are in the reciprocal axes of the conventional cell.", "The remaining notes are on the crystal's structure and ground state.", "Pr and Tm are calculated as trivalent, with their 4f electrons held in the core, so those moments and levels are left out. Their PAW files are pslibrary's, regenerated with an added f projector that was set by agreement with VASP.", "Tm's empty 4f level may really lie below the conduction band, and narrow the gap.", "The gap in r²SCAN+rVV10 is usually too narrow, unless a real 4f level lies inside it."], "structure": {"cell": {"a": 7.286, "b": 12.622, "c": 7.295, "beta": 109.5}, "sites": [["Na", "2a", 0, 0, 0], ["Na", "4g", 0, 0.3316, 0], ["Pr", "4h", 0, 0.1663, 0.5], ["Tm", "2d", 0, 0.5, 0.5], ["Se", "4i", 0.2595, 0, 0.7369], ["Se", "8j", 0.2393, 0.3399, 0.7381]], "relaxed_in": "r²SCAN+rVV10", "starting_structure": "a calculated one from the Alexandria database"}, "values": {"refractive_index_at_long_wavelengths": 2.39, "electronic_permittivity": 5.69, "refractive_index_at_589_nm": 2.56, "refractive_index_at_589_nm_by_polarisation": {"perpendicular to the ab plane": 2.43, "along b": 2.62, "along a": 2.62}, "birefringence_at_long_wavelengths": 0.139, "birefringence_at_589_nm": 0.19, "abbe_number": 9.8, "onset_of_direct_absorption_at_1_per_μm_eV": 3.32, "onset_above_band_gap_eV": 0.76, "onset_of_direct_absorption_at_10_per_μm_eV": 3.42, "direct_absorption_at_589_nm_per_μm": 0, "efficiency_of_an_ideal_solar_cell_0.5_μm_thick_by_direct_absorption_percent": 2.0}, "ground_state": {"method": "r²SCAN+rVV10", "program": "our DFT code", "energy_above_hull_meV_per_atom": 8, "magnetic_order_without_4f_moments": "none"}, "notes_on_the_results": {"notes": ["Every transition is moved up by 0.48 eV, which makes the least direct gap 2.93 eV, as in HSE06. The band gap in HSE06 is 2.56 eV, and without phonons nothing is absorbed between the two.", "The transition across r²SCAN+rVV10's least direct gap, at the zone-boundary point k = (0.5, 0.5, −0.5), is forbidden or nearly so: its Kane energy 2|p|²/m is under 0.01 eV. The first transition at that point whose mean Kane energy is 1 eV or more lies 0.48 eV higher.", "Direct absorption that is under 1 per μm, but can still matter in a thick piece, begins at the least direct gap of 2.93 eV.", "The polarisations' onsets lie close together: their spread, from where one reaches 1 per μm to where all do, is 0.03 eV.", "Up to 10 eV, the mean ε₂, smoothed by 0.1 eV, has peaks of 9.8 at 3.9 eV and 10 at 6.4 eV.", "Sunlight (AM1.5G) offers 5.5 mA/cm² above the band gap of 2.56 eV, of which a film 500 nm thick on a mirror, with no reflection at its front, absorbs 1.0 by direct transitions. With only the radiative loss of a perfect absorber with that gap, a film's efficiency would be 2.0%. With so indirect a gap a real film also absorbs with a phonon's help, as silicon does, and could be far more efficient."]}, "run_times": {"this_property": ["Our DFT code, HSE06 single point with band energies (12 atoms, 36 k-points, bands at 4 k-points): 98 s on 16 vCPUs (AMD EPYC).", "Our DFT code, r²SCAN+rVV10 single point with independent-particle optics (12 atoms, 4×4×4 k-mesh, 151 bands, k·p interpolation between the k-points): 1.8 min on 4 vCPUs (Intel Xeon).", "Our DFT code, r²SCAN+rVV10 single point with independent-particle optics (12 atoms, 4×4×4 k-mesh, 1 k-point for the optics, 37 empty bands): 45 s on 4 vCPUs (Intel Xeon).", "Together these used 36 vCPU-minutes."]}}